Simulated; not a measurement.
{"title": "The residual resistivity of Mo3Si (A15) with O between the sites, 12.0 for each 100 of all its sites", "composition, at.%": {"Si": 22.3, "Mo": 67.0, "O": 10.7}, "the perfect crystal": "Mo3Si (A15), Pm-3n (223)", "series": ["The residual resistivity of Mo3Si (A15) with O between the sites", "The residual resistivity of Mo3Si (A15) with defects, about 12 for each 100 of all the crystal's sites", "The residual resistivity of conductors with O between the sites, about 12 for each 100 of all the crystal's sites"], "method": "The Kubo–Greenwood formula, summed by our own script on the levels and velocities of plane-wave PAW DFT in VASP 6.6.1, in r²SCAN, PBEsol and LDA, all on structures that PBEsol relaxed at 520 eV on 2×2×2 k-points. Each method has one self-consistent run on each cell, on 8 other inequivalent k-points, at 400 eV, with a Gaussian smearing of 0.1 eV and the PBE PAW datasets O, Si and Mo. The runs have no spin, and no moments were tried. A periodic cell conducts perfectly by itself, so each one's conductivity, as a mean over directions, was summed with an added scattering rate η of 0.1 to 0.5 eV (a Lorentzian's half width), and fitted to 1/(ρ + aη) + cη. The result is the cells' mean ρ, and the extrapolation is our own. The atoms are at rest, so it leaves out phonons, as well as grain boundaries, surfaces, spin–orbit coupling and localisation beyond the cell.", "structures found by": "Three supercells of different shapes each had 48 Si and 144 Mo sites. In each, 23 O atoms were put at random, but at least 2.45 Å apart, on images of one place. That place is the lowest that the learned potential PET-MAD found for a lone one, by relaxing it from 6 holes and points between neighbours. Each cell was shaken and relaxed on PET-MAD, and PBEsol then relaxed its atoms and its cell. The disorder is frozen in, and wasn't annealed. We didn't calculate whether the crystal would hold so much, or would hold it in this form, so a real film may instead have other defects, clusters or a second phase.", "our tests": "We compared about 680 of our results with about 3 defects for each 100 sites, in PBEsol, with the dilute limit by another method and program, which they needn't match exactly. In hosts with ample carriers, about 530 defects with no spin gave a median of 0.99 times that limit, with four fifths between 0.78 and 1.22 times, and all between 0.3 and 2.5. Another 70 weak scatterers, whose limit is under 5 µΩ·cm, gave 0.8 to 2.3 times, and 34 that were run with spin 0.2 to 1.9. In semimetals and other hosts with few carriers, 46 gave 0.1 to 3.3 times. That leaves out the cases that we call unresolved and ten whose guests lay in another place, and no larger amount was compared. The functionals share these errors, so their spread is no bound on them.", "lab check": "This method narrowly passed its lab check on crystals. r²SCAN (or PBEsol, for three with moments) was off by a factor of 1.32 on average, where our limit for passing is 1.35, against the measured residual resistivities of 21 crystals with 2 to 26% of vacancies or solutes. It gave 0.6 to 1.3 times the measured value, but 3.5 times for one nitride whose perfect crystal is unstable. It put in the right order all ten pairs that differ only in amount, and whose measured values differ by over 20%. None had interstitials or exchanged atoms, and none was of NiAl, TiN, Ru, Mo, Rh or Ir.", "results": {"r²SCAN": {"the same from each cell alone, µΩ·cm": [112, 115, 104], "the same from η of 0.2 to 0.6 eV, µΩ·cm": 112, "the same for the perfect crystal, which should give zero, µΩ·cm": 2.9, "states at the Fermi level, per eV and atom": 0.5, "the perfect crystal's states there": 0.41}, "PBEsol": {"the same from each cell alone, µΩ·cm": [113, 104], "the same from η of 0.2 to 0.6 eV, µΩ·cm": 110, "the same for the perfect crystal, which should give zero, µΩ·cm": 3.2, "states at the Fermi level, per eV and atom": 0.53, "the perfect crystal's states there": 0.43}, "LDA": {"the same from each cell alone, µΩ·cm": [112, 103], "the same for the perfect crystal, which should give zero, µΩ·cm": 3.2, "states at the Fermi level, per eV and atom": 0.53, "the perfect crystal's states there": 0.43}}, "the methods' range, as % of their mean": 3, "the resistivity over the number of defects for each 100 of all the sites, µΩ·cm": {"r²SCAN": 9.3, "PBEsol": 9.1, "LDA": 9.0}, "the relaxed cells, in PBEsol": {"density, g/cm³": 8.76, "the perfect crystal's density, g/cm³": 9.2, "swelling over the perfect crystal with as many sites, % by volume (unsure by 0.5 points or more)": 7.6, "a guest's mean number of host atoms within 1.25 times its distance from the second nearest": {"Si": 1.0, "Mo": 3.5}, "the largest principal strain of any cell against the perfect crystal, at equal volumes, % (unsure by up to 2 points)": 1.4, "rms move of the atoms from their sites, Å": 0.22, "shortest and typical distance from an atom of the first element to the nearest of the second, Å": {"O–O": [2.32, 2.92], "O–Si": [1.68, 1.73], "O–Mo": [1.99, 2.05], "Si–Si": [3.67, 3.99], "Si–Mo": [2.46, 2.56], "Mo–Mo": [2.27, 2.44]}}, "the first cell": {"vectors, Å": [[-0.094, -9.893, -9.86], [0.098, -10.063, 10.031], [-14.826, 0.003, -0.145]], "atoms, Å": [["O", -10.38, -10.67, -1.07], ["O", -14.3, -13.82, -0.47], ["O", -1.89, -8.57, 6.82], ["O", -10.5, -15.82, -1.07], ["O", -12.74, -6.34, -1.77], ["O", -10.12, -4.44, 1.12], ["O", -0.47, -5.74, 4.04], ["O", -5.96, -15.34, -0.74], ["O", -3.0, -8.57, -6.69], ["O", -6.83, -11.57, 6.78], ["O", -14.13, -15.79, 4.1], ["O", -6.28, -8.2, -1.91], ["O", -4.32, -9.08, -0.74], ["O", -0.98, -4.43, -0.63], ["O", -5.39, -14.46, 4.05], ["O", -0.63, -9.07, -0.82], ["O", -6.1, -8.04, 2.43], ["O", -11.42, -16.62, -3.11], ["O", -1.6, -13.12, -1.48], ["O", -6.21, -16.76, 3.05], ["O", -4.29, -1.02, 0.37], ["O", -9.28, -6.21, 5.43], ["O", -5.52, -5.96, 3.82], ["Si", -7.42, -12.49, 2.4], ["Si", -9.77, -14.83, 0.16], ["Si", -7.68, -7.42, -2.61], ["Si", -9.98, -9.91, -5.02], ["Si", -7.7, -7.4, 2.37], ["Si", -9.72, -9.82, 0.28], ["Si", -7.29, -7.69, 7.47], ["Si", -9.81, -10.13, 4.97], ["Si", -7.61, -2.8, -2.38], ["Si", -9.89, -15.04, 4.93], ["Si", -7.63, -12.35, -7.44], ["Si", -9.88, -5.16, -0.42], ["Si", -7.5, -12.52, -2.52], ["Si", -10.05, -14.59, -5.07], ["Si", -7.74, -7.56, -7.52], ["Si", -9.9, -0.11, -0.1], ["Si", -2.42, -12.45, 2.64], ["Si", -4.7, -14.84, 0.35], ["Si", -2.47, -7.32, -2.46], ["Si", -5.03, -10.03, -4.94], ["Si", -2.41, -7.47, 2.45], ["Si", -5.05, -10.29, 0.23], ["Si", -2.61, -17.17, -2.11], ["Si", -4.83, -10.1, 5.04], ["Si", -2.39, -12.42, 7.49], ["Si", -4.81, -5.21, -4.61], ["Si", -2.59, -12.38, -7.4], ["Si", -5.0, -4.8, -0.03], ["Si", -2.67, -12.35, -2.63], ["Si", -4.92, -14.78, -4.84], ["Si", -2.35, -17.18, 2.54], ["Si", -5.02, -19.5, 0.01], ["Si", -12.28, -12.48, 2.48], ["Si", -0.06, -15.3, 0.38], ["Si", -12.31, -7.59, -2.87], ["Si", -0.06, -9.94, -4.9], ["Si", -12.29, -7.56, 2.63], ["Si", -14.59, -10.08, 0.18], ["Si", -12.41, -7.82, 7.55], ["Si", -14.72, -10.06, 4.92], ["Si", -12.35, -2.51, -2.59], ["Si", -0.1, -14.66, 5.19], ["Si", -12.42, -2.52, 2.37], ["Si", -14.56, -5.1, 0.22], ["Si", -12.4, -12.26, -2.65], ["Si", -14.76, -14.71, -4.66], ["Si", -12.37, -17.52, 2.44], ["Si", -14.87, -9.88, -9.98], ["Mo", -9.83, -12.47, 1.29], ["Mo", -9.82, -12.54, 3.71], ["Mo", -7.42, -11.26, 0.01], ["Mo", -7.43, -13.75, -0.1], ["Mo", -6.35, -14.86, 2.27], ["Mo", -8.7, -14.99, 2.49], ["Mo", -9.97, -7.46, -3.8], ["Mo", -9.89, -7.53, -1.28], ["Mo", -7.54, -6.31, -4.92], ["Mo", -7.51, -8.76, -4.98], ["Mo", -6.34, -10.17, -2.59], ["Mo", -8.7, -10.04, -2.55], ["Mo", -9.95, -7.51, 1.28], ["Mo", -9.84, -7.59, 3.77], ["Mo", -7.5, -6.2, -0.03], ["Mo", -7.49, -8.76, -0.07], ["Mo", -6.11, -10.14, 2.58], ["Mo", -8.58, -10.0, 2.57], ["Mo", -9.68, -7.99, 6.38], ["Mo", -9.78, -17.78, -1.09], ["Mo", -7.28, -6.4, 4.89], ["Mo", -7.3, -8.9, 5.03], ["Mo", -5.91, -9.91, 7.59], ["Mo", -8.5, -10.2, 7.44], ["Mo", -9.84, -12.61, 6.18], ["Mo", -9.95, -2.52, -1.35], ["Mo", -7.43, -11.42, 4.81], ["Mo", -7.44, -13.85, 4.88], ["Mo", -6.18, -4.94, -2.49], ["Mo", -8.68, -5.04, -2.67], ["Mo", -9.92, -2.41, 1.13], ["Mo", -10.06, -12.3, -6.25], ["Mo", -7.49, -1.26, -0.03], ["Mo", -7.48, -3.72, -0.08], ["Mo", -6.32, -4.83, 2.3], ["Mo", -8.66, -4.98, 2.49], ["Mo", -9.99, -12.39, -3.75], ["Mo", -9.77, -12.63, -1.25], ["Mo", -7.53, -11.22, -4.99], ["Mo", -7.58, -13.63, -5.03], ["Mo", -6.3, -14.88, -2.7], ["Mo", -8.65, -15.08, -2.62], ["Mo", -9.97, -17.57, 1.34], ["Mo", -10.0, -7.44, -6.26], ["Mo", -7.58, -16.36, 0.11], ["Mo", -7.47, -18.76, 0.15], ["Mo", -6.38, -9.96, -7.4], ["Mo", -8.83, -9.92, -7.45], ["Mo", -4.95, -12.53, 1.36], ["Mo", -4.81, -12.44, 3.83], ["Mo", -2.42, -11.26, 0.2], ["Mo", -2.51, -13.67, 0.31], ["Mo", -1.25, -14.84, 2.6], ["Mo", -3.67, -14.98, 2.76], ["Mo", -4.96, -7.56, -3.63], ["Mo", -4.76, -7.08, -1.07], ["Mo", -2.48, -6.19, -4.87], ["Mo", -2.44, -8.72, -4.7], ["Mo", -1.36, -9.99, -2.54], ["Mo", -3.73, -10.06, -2.49], ["Mo", -4.79, -7.05, 1.25], ["Mo", -4.68, -7.83, 3.9], ["Mo", -2.27, -6.12, 0.02], ["Mo", -2.44, -8.6, 0.04], ["Mo", -1.15, -10.01, 2.56], ["Mo", -3.59, -10.06, 2.47], ["Mo", -4.86, -7.56, 6.3], ["Mo", -4.99, -17.25, -1.11], ["Mo", -2.41, -6.27, 4.89], ["Mo", -2.43, -8.74, 4.86], ["Mo", -0.97, -10.2, 7.65], ["Mo", -3.53, -9.93, 7.49], ["Mo", -4.78, -12.45, 6.36], ["Mo", -4.89, -2.44, -1.25], ["Mo", -2.37, -11.23, 5.03], ["Mo", -2.41, -13.72, 5.13], ["Mo", -1.22, -4.91, -2.59], ["Mo", -3.68, -4.86, -2.39], ["Mo", -5.21, -2.61, 1.32], ["Mo", -5.09, -12.44, -6.15], ["Mo", -2.3, -1.18, -0.08], ["Mo", -2.7, -3.54, 0.04], ["Mo", -1.4, -4.87, 2.4], ["Mo", -3.73, -4.87, 2.39], ["Mo", -5.07, -12.43, -3.7], ["Mo", -4.94, -12.45, -1.21], ["Mo", -2.61, -11.2, -5.03], ["Mo", -2.62, -13.62, -4.94], ["Mo", -1.39, -15.0, -2.47], ["Mo", -3.77, -14.91, -2.52], ["Mo", -4.96, -17.38, 1.39], ["Mo", -4.77, -7.65, -6.0], ["Mo", -2.48, -16.16, 0.2], ["Mo", -2.41, -18.64, 0.13], ["Mo", -1.36, -9.99, -7.38], ["Mo", -3.97, -10.12, -7.6], ["Mo", -14.75, -12.46, 1.22], ["Mo", -14.77, -12.45, 3.66], ["Mo", -12.2, -11.16, 0.03], ["Mo", -12.26, -13.58, 0.01], ["Mo", -11.11, -14.99, 2.44], ["Mo", -13.48, -14.9, 2.38], ["Mo", -0.06, -7.5, -3.62], ["Mo", -14.57, -7.26, -1.27], ["Mo", -12.37, -6.2, -5.1], ["Mo", -12.44, -8.67, -5.2], ["Mo", -11.25, -9.84, -2.75], ["Mo", -13.59, -9.83, -2.6], ["Mo", -14.75, -7.51, 1.35], ["Mo", -14.67, -7.7, 3.75], ["Mo", -12.29, -6.31, 0.24], ["Mo", -12.32, -8.7, 0.12], ["Mo", -11.05, -10.01, 2.53], ["Mo", -13.47, -10.06, 2.51], ["Mo", -14.68, -7.62, 6.25], ["Mo", -14.76, -17.41, -1.16], ["Mo", -12.4, -6.29, 5.01], ["Mo", -12.28, -8.85, 4.96], ["Mo", -10.97, -10.19, 7.47], ["Mo", -13.43, -10.16, 7.44], ["Mo", -14.73, -12.4, 6.21], ["Mo", -14.77, -2.53, -1.38], ["Mo", -12.26, -11.3, 4.96], ["Mo", -12.26, -13.7, 4.93], ["Mo", -11.12, -4.92, -2.7], ["Mo", -13.62, -4.79, -2.82], ["Mo", -0.01, -2.42, 1.26], ["Mo", -0.1, -12.38, -6.16], ["Mo", -12.39, -1.27, -0.12], ["Mo", -12.41, -3.72, -0.1], ["Mo", -11.28, -5.09, 2.67], ["Mo", -13.63, -5.01, 2.53], ["Mo", -0.09, -12.27, -3.73], ["Mo", -14.64, -12.05, -1.44], ["Mo", -12.47, -11.13, -5.08], ["Mo", -12.5, -13.63, -4.99], ["Mo", -11.33, -14.62, -2.55], ["Mo", -13.67, -14.69, -2.38], ["Mo", 0.0, -17.6, 1.51], ["Mo", -0.12, -7.62, -6.1], ["Mo", -12.33, -16.19, 0.05], ["Mo", -12.35, -18.74, 0.07], ["Mo", -11.26, -9.93, -7.52], ["Mo", -13.74, -9.95, -7.52]]}, "run_times": ["relaxations with the learned potential PET-MAD, and not DFT, 5 runs (57 to 215 atoms): 28 to 1,874 s each on 4 vCPUs (AMD EPYC, Intel Xeon).", "PBEsol relaxation, in VASP, 8 runs (192 to 215 atoms): 935 to 11,141 s each on 32 vCPUs (AMD EPYC, Intel Xeon).", "r²SCAN single point with optical matrix elements, in VASP, 6 runs (192 to 215 atoms): 1,531 to 4,889 s each on 32 vCPUs (AMD EPYC, Intel Xeon).", "PBEsol single point with optical matrix elements, in VASP, 6 runs (192 to 215 atoms): 1,075 to 2,822 s each on 32 vCPUs (AMD EPYC, Intel Xeon).", "LDA single point with optical matrix elements, in VASP, 6 runs (192 to 215 atoms): 1,205 to 2,121 s each on 32 vCPUs (AMD EPYC, Intel Xeon)."]}